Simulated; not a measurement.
{"formula": "Cs2Sc2NpS6", "space_group": "C2/m", "property": "phonon spectrum", "method": {"name": "harmonic phonons by finite displacements in r²SCAN+rVV10", "program": "The DFT code for the forces and phonopy 4.13 for the interpolation, with our own scripts for the force constants and sums", "known_error": "Our tests against measurement had no spectrum whose electrons changed their state."}, "notes": ["Wavevectors q are in the reciprocal axes of the conventional cell. After ≡ comes the shortest equivalent one.", "The vibrations are calculated without spin–orbit coupling, which can shift them with such heavy atoms.", "We haven't tested the vibrations of any compound of Np, Pu, Am or Cm against measurement.", "The remaining notes are on the crystal's structure and ground state.", "A partly filled 5f shell has several states in r²SCAN, and a calculation can end in one that is up to 0.1 eV per atom above the lowest, with another gap and another ranking of the magnetic orders.", "The ground state's moments on neptunium are the spins alone, without the orbital moments that spin–orbit coupling brings. The real moments on neptunium, and their order, may be quite different, or they may vanish.", "r²SCAN puts the filled 5f levels of neptunium too high and the empty ones too low, so the real gap may be much wider than r²SCAN's.", "With spin–orbit coupling a gap in r²SCAN+rVV10 is usually too narrow, so it needn't be nearer the real one than the gap without.", "r²SCAN+rVV10 can choose the wrong magnetic order, or give one to a crystal that really has none."], "caution": "Some of these results are doubtful; see the notes after them.", "structure": {"cell": {"a": 6.658, "b": 11.584, "c": 8.44, "beta": 105.23}, "sites": [["Cs", "4g", 0, 0.1664, 0], ["Sc", "4h", 0, 0.3334, 0.5], ["Np", "2c", 0, 0, 0.5], ["S", "4i", 0.2855, 0, 0.3254], ["S", "8j", 0.2288, 0.1711, 0.6737]], "relaxed_in": "r²SCAN+rVV10", "starting_structure": "a calculated one from the Alexandria database"}, "values": {"has_imaginary_modes": null, "highest_frequency_cm-1": null, "mean_frequency_cm-1": null, "zero_point_energy_meV_per_atom": null, "vibrational_entropy_J_per_K_mol_atoms": null, "isochoric_heat_capacity_J_per_K_mol_atoms": null}, "ground_state": {"method": "r²SCAN+rVV10", "program": "dft", "energy_above_hull_meV_per_atom": 0, "magnetic_order": "antiferromagnetic", "kind_of_order_is_decided_in_this_method": false}, "notes_on_the_results": {"notes": ["The spectrum isn't settled, since shifts of the atoms by about 0.003 Å changed the energy or the moments by more than harmonic forces allow.", "So the following numbers, which the forces give all the same, don't count as values. They may be far off, and show neither that the crystal is stable nor that it would distort. They were found by frozen waves at 8 distinct wavevectors, interpolated by phonopy from a superlattice that is at least 13 Å across. Its magnetic state has less symmetry than its space group, as has any distortion that comes with it, which can split modes, and where it makes two kinds of one named point, the softer is listed. The lowest mode is 29 cm⁻¹ at the zone-boundary point q = (1, 0, 0) ≡ (0, 1, 0).", "At Γ the optical modes are at 51, 54, 69, 69, 71, 84, 109, 134, 147, 153, 190, 192, 202, 203, 205, 211, 223, 226, 230, 234, 237, 245, 264, 267, 268, 272, 273, 275, 304 and 317 cm⁻¹. That is without the field of a longitudinal wave, with which the highest is 343 cm⁻¹. The whole spectrum's top is 345 cm⁻¹.", "On the zone's boundary, where a wave doubles the cell, the lowest mode at each point is 29 cm⁻¹ at q = (1, 0, 0) ≡ (0, 1, 0), 30 cm⁻¹ at q = (1/2, 1/2, 0), 31 cm⁻¹ at q = (0, 0, 1/2), 35 cm⁻¹ at q = (1/2, 1/2, 1/2) and 37 cm⁻¹ at q = (1, 0, 1/2) ≡ (0, 1, 1/2). The softest has 92% of its kinetic energy on Cs, and moves the atoms mostly along a. Cs moves furthest.", "The sums over the zone give a mean frequency of 181 cm⁻¹, a zero-point energy of 33.7 meV per atom, and at 298 K an entropy of 33.5 and a heat capacity of 23.1 J/(K·mol of atoms).", "The remaining notes are on the crystal's structure and ground state.", "The magnetic order is undecided, since the orders that were compared may have ended in different structures or states."]}, "run_times": {"this_property": ["r²SCAN+rVV10 single point, 163 runs (spin-polarised): from 4.4 min (22 atoms, 48 k-points) to 74 min (44 atoms, 24 k-points) on 16 vCPUs, summing to 57 h.", "PBEsol+U single point, with its SCF unconverged (22 atoms, 18 k-points, spin-polarised): 61 s on 16 vCPUs (Intel Xeon).", "PBEsol+U single point, 3 runs (22 atoms, spin-polarised): from 25 s to 2.2 min (both of those: 18 k-points) on 16 vCPUs (Intel Xeon), summing to 3.4 min.", "PBEsol+U single point, 2 runs (22 atoms, 12 k-points, spin-polarised, light settings): 15 s each on 4 vCPUs (AMD EPYC).", "PBEsol+U search for the lowest filling of the orbitals, 2 runs (22 atoms, 6 k-points, spin-polarised, light settings): 12 s to 2.1 min each on 4 vCPUs.", "PBEsol+U relaxation (22 atoms, 18 k-points, spin-polarised, 5 steps): 92 s on 16 vCPUs (Intel Xeon).", "PBEsol+U single point with band energies, 2 runs (22 atoms, 72 k-points, spin-polarised): 65 s (bands at 29 k-points) and 1.9 min (bands at 94 k-points) on 16 vCPUs (Intel Xeon).", "PBEsol+U DFPT permittivity and Born charges with their ground state (22 atoms, 24 k-points, 192-point k-mesh for the field's response in a reduced basis, spin-polarised): 12 min on 32 vCPUs (Intel Xeon).", "phonopy, phonon spectrum and thermal properties from given force constants (11 atoms): 3 s on 4 vCPUs (AMD EPYC).", "Together these used 915 vCPU-hours."]}}